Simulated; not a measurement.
{"series": "On LaF₃(0001), M(CH₃)₃ hands one CH₃ to one La atom, and leaves with one of the surface's halogen atoms", "what_changes": "the central atom M", "about": "These values are gathered from the members' own records, and the series may have further members that aren't given here. A pair of members is compared in the methods that have both. The methods disagree on it if two put it in opposite orders, each by more than any stated margin, and it's otherwise too close to tell if one is within that margin. Signs are counted likewise. A percentage is null where the mean size is within the margin. Agreement between methods doesn't show that they're right.", "quantities": [{"quantity": "the barrier from the lowest earlier minimum on the surface to the saddle, in eV", "methods_and_checks": ["A model of a step in thermal atomic layer etching. Materials and reagents are varied systematically, so this pair needn't be a known or workable etch. A star marks what is bound to the surface. Each gas is the one written molecule, though some would condense or form dimers, as those of Al and Ga do strongly. Plane-wave PAW DFT on slabs in the DFT code, with no zero-point terms. A learned potential proposed the structures, r²SCAN+rVV10 converged them, and any other method is a single point on those. This sort missed our check against the temperatures at which chlorosilanes begin to exchange Cl for F on fluoride powders, which tests only an order. Over 14 cases, the path's highest point over the free reagent in r²SCAN+rVV10 put 16 of 22 like pairs (73%) in the measured order, where the mark was 75% and chance gives 50%. No other reagent or sort of surface was tested. Si(CH₃)₄, which doesn't react, lay above SiCl₄ on 5 of the 5 fluorides that have both values, where the mark was 5 of 6. No single step's measured barrier was found. RPBE has no dispersion term, so can put a state that dispersion binds, as it does a large adsorbed molecule, far too high. The methods' agreement is therefore also counted without it. A search with twice the effort and another seed led DFT to a highest saddle or a product over 0.1 eV lower in 8 of 28 repeated cases (by up to 1.19 eV), and to another sort of outcome in 3. On bare oxides alone, it found a lower one in 4 of 7. "], "members": [{"member": "Al", "note": "F* + Al(CH₃)₃ → CH₃* + AlF(CH₃)₂. Al goes to a bridging F that isn't bonded to that La atom. The Al–F bond is already made at the path's start, and its forming may have a barrier. In r²SCAN+rVV10 this path's own products lie 0.8 eV above the saddle. Once the gas had left, the ligand moved to another atom.", "r²SCAN+rVV10": 1.63, "HSE06-D3(BJ)": 1.64, "rev-vdW-DF2": 1.54, "RPBE": 1.5, "ωB97M-V": 1.65}, {"member": "B", "note": "F* + B(CH₃)₃ → CH₃* + BF(CH₃)₂. B goes to a bridging F of the same La atom. The B–F bond is already made at the path's start, so its saddle is only a later part's, and an earlier one may lie higher. In r²SCAN+rVV10 this path's own products lie 0.2 eV above the saddle. No path was converged up to one of its minima, so a higher saddle may lie there. Its own record lists a doubt. It counts from the gas bound at another site.", "r²SCAN+rVV10": 1.98, "HSE06-D3(BJ)": 1.97, "rev-vdW-DF2": 1.93, "RPBE": 1.76, "ωB97M-V": 2.01}, {"member": "Ga", "note": "F* + Ga(CH₃)₃ → CH₃* + GaF(CH₃)₂. Ga goes to a bridging F that isn't bonded to that La atom. The Ga–F bond is already made at the path's start, and its forming may have a barrier. In r²SCAN+rVV10 this path's own products lie 1.0 eV above the saddle. Once the gas had left, the ligand moved to another atom.", "r²SCAN+rVV10": 1.74, "HSE06-D3(BJ)": 1.79, "rev-vdW-DF2": 1.66, "RPBE": 1.64, "ωB97M-V": 1.81}, {"member": "In", "note": "F* + In(CH₃)₃ → CH₃* + InF(CH₃)₂. In goes to a bridging F of the same La atom. The path rises with no saddle."}], "agreement": {"margin": 0.03, "all methods but RPBE": {"on_each_member's_sign": {"agree": 3, "disagree": 0}, "on_each_pair's_order": {"agree": 3, "disagree": 0}}, "all methods": {"on_each_member's_sign": {"agree": 3, "disagree": 0}, "on_each_pair's_order": {"agree": 3, "disagree": 0}}, "HSE06-D3(BJ) against r²SCAN+rVV10": {"on_each_member's_sign": {"agree": 3, "disagree": 0}, "on_each_pair's_order": {"agree": 3, "disagree": 0}, "mean_difference": 0.0167, "mean_absolute_difference_as_percent_of_the_mean_size": 1.3, "mean_absolute_difference_in_changes_between_members_as_percent_of_their_mean_size": 17.1}, "rev-vdW-DF2 against r²SCAN+rVV10": {"on_each_member's_sign": {"agree": 3, "disagree": 0}, "on_each_pair's_order": {"agree": 3, "disagree": 0}, "mean_difference": -0.0733, "mean_absolute_difference_as_percent_of_the_mean_size": 4.1, "mean_absolute_difference_in_changes_between_members_as_percent_of_their_mean_size": 11.4}, "ωB97M-V against r²SCAN+rVV10": {"on_each_member's_sign": {"agree": 3, "disagree": 0}, "on_each_pair's_order": {"agree": 3, "disagree": 0}, "mean_difference": 0.04, "mean_absolute_difference_as_percent_of_the_mean_size": 2.2, "mean_absolute_difference_in_changes_between_members_as_percent_of_their_mean_size": 14.3}, "RPBE against r²SCAN+rVV10": {"on_each_member's_sign": {"agree": 3, "disagree": 0}, "on_each_pair's_order": {"agree": 3, "disagree": 0}, "mean_difference": -0.15, "mean_absolute_difference_as_percent_of_the_mean_size": 8.4, "mean_absolute_difference_in_changes_between_members_as_percent_of_their_mean_size": 34.3}}}, {"quantity": "the largest rise on the whole way from the reactants to the products, any desorption included, in eV", "methods_and_checks": ["A model of a step in thermal atomic layer etching. Materials and reagents are varied systematically, so this pair needn't be a known or workable etch. A star marks what is bound to the surface. Each gas is the one written molecule, though some would condense or form dimers, as those of Al and Ga do strongly. Plane-wave PAW DFT on slabs in the DFT code, with no zero-point terms. A learned potential proposed the structures, r²SCAN+rVV10 converged them, and any other method is a single point on those. This sort missed our check against the temperatures at which chlorosilanes begin to exchange Cl for F on fluoride powders, which tests only an order. Over 14 cases, the path's highest point over the free reagent in r²SCAN+rVV10 put 16 of 22 like pairs (73%) in the measured order, where the mark was 75% and chance gives 50%. No other reagent or sort of surface was tested. Si(CH₃)₄, which doesn't react, lay above SiCl₄ on 5 of the 5 fluorides that have both values, where the mark was 5 of 6. No single step's measured barrier was found. RPBE has no dispersion term, so can put a state that dispersion binds, as it does a large adsorbed molecule, far too high. The methods' agreement is therefore also counted without it. A search with twice the effort and another seed led DFT to a highest saddle or a product over 0.1 eV lower in 8 of 28 repeated cases (by up to 1.19 eV), and to another sort of outcome in 3. On bare oxides alone, it found a lower one in 4 of 7. "], "members": [{"member": "Al", "note": "F* + Al(CH₃)₃ → CH₃* + AlF(CH₃)₂. Al goes to a bridging F that isn't bonded to that La atom. The Al–F bond is already made at the path's start, and its forming may have a barrier. In r²SCAN+rVV10 this path's own products lie 0.8 eV above the saddle. Once the gas had left, the ligand moved to another atom.", "r²SCAN+rVV10": 2.43, "HSE06-D3(BJ)": 2.44, "rev-vdW-DF2": 2.09, "RPBE": 1.5, "ωB97M-V": 2.41}, {"member": "B", "note": "F* + B(CH₃)₃ → CH₃* + BF(CH₃)₂. B goes to a bridging F of the same La atom. The B–F bond is already made at the path's start, so its saddle is only a later part's, and an earlier one may lie higher. In r²SCAN+rVV10 this path's own products lie 0.2 eV above the saddle. No path was converged up to one of its minima, so a higher saddle may lie there. Its own record lists a doubt. It counts from the gas bound at another site.", "r²SCAN+rVV10": 2.14, "HSE06-D3(BJ)": 2.11, "rev-vdW-DF2": 1.94, "RPBE": 2.23, "ωB97M-V": 2.16}, {"member": "Ga", "note": "F* + Ga(CH₃)₃ → CH₃* + GaF(CH₃)₂. Ga goes to a bridging F that isn't bonded to that La atom. The Ga–F bond is already made at the path's start, and its forming may have a barrier. In r²SCAN+rVV10 this path's own products lie 1.0 eV above the saddle. Once the gas had left, the ligand moved to another atom.", "r²SCAN+rVV10": 2.71, "HSE06-D3(BJ)": 2.7, "rev-vdW-DF2": 2.38, "RPBE": 1.86, "ωB97M-V": 2.73}, {"member": "In", "note": "F* + In(CH₃)₃ → CH₃* + InF(CH₃)₂. In goes to a bridging F of the same La atom. The path was followed only to where the leaving halogen is still bonded to the surface, so a saddle may follow, and the rise may be larger. No saddle was found on its path. Its own record lists a doubt.", "r²SCAN+rVV10": 2.73, "HSE06-D3(BJ)": 2.79, "rev-vdW-DF2": 2.4, "RPBE": 1.74, "ωB97M-V": 2.79}], "agreement": {"margin": 0.03, "all methods but RPBE": {"on_each_member's_sign": {"agree": 4, "disagree": 0}, "on_each_pair's_order": {"agree": 5, "disagree": 0, "too_close_to_tell": 1}}, "all methods": {"on_each_member's_sign": {"agree": 4, "disagree": 0}, "on_each_pair's_order": {"agree": 2, "disagree": 4}}, "HSE06-D3(BJ) against r²SCAN+rVV10": {"on_each_member's_sign": {"agree": 4, "disagree": 0}, "on_each_pair's_order": {"agree": 5, "disagree": 0, "too_close_to_tell": 1}, "mean_difference": 0.0075, "mean_absolute_difference_as_percent_of_the_mean_size": 1.1, "mean_absolute_difference_in_changes_between_members_as_percent_of_their_mean_size": 14.1}, "rev-vdW-DF2 against r²SCAN+rVV10": {"on_each_member's_sign": {"agree": 4, "disagree": 0}, "on_each_pair's_order": {"agree": 5, "disagree": 0, "too_close_to_tell": 1}, "mean_difference": -0.3, "mean_absolute_difference_as_percent_of_the_mean_size": 12.0, "mean_absolute_difference_in_changes_between_members_as_percent_of_their_mean_size": 20.5}, "ωB97M-V against r²SCAN+rVV10": {"on_each_member's_sign": {"agree": 4, "disagree": 0}, "on_each_pair's_order": {"agree": 5, "disagree": 0, "too_close_to_tell": 1}, "mean_difference": 0.02, "mean_absolute_difference_as_percent_of_the_mean_size": 1.2, "mean_absolute_difference_in_changes_between_members_as_percent_of_their_mean_size": 11.7}, "RPBE against r²SCAN+rVV10": {"on_each_member's_sign": {"agree": 4, "disagree": 0}, "on_each_pair's_order": {"agree": 2, "disagree": 3, "too_close_to_tell": 1}, "mean_difference": -0.67, "mean_absolute_difference_as_percent_of_the_mean_size": 28.6, "mean_absolute_difference_in_changes_between_members_as_percent_of_their_mean_size": 162.0}}}, {"quantity": "the saddle's energy from the gas, in eV", "methods_and_checks": ["A model of a step in thermal atomic layer etching. Materials and reagents are varied systematically, so this pair needn't be a known or workable etch. A star marks what is bound to the surface. Each gas is the one written molecule, though some would condense or form dimers, as those of Al and Ga do strongly. Plane-wave PAW DFT on slabs in the DFT code, with no zero-point terms. A learned potential proposed the structures, r²SCAN+rVV10 converged them, and any other method is a single point on those. This sort missed our check against the temperatures at which chlorosilanes begin to exchange Cl for F on fluoride powders, which tests only an order. Over 14 cases, the path's highest point over the free reagent in r²SCAN+rVV10 put 16 of 22 like pairs (73%) in the measured order, where the mark was 75% and chance gives 50%. No other reagent or sort of surface was tested. Si(CH₃)₄, which doesn't react, lay above SiCl₄ on 5 of the 5 fluorides that have both values, where the mark was 5 of 6. No single step's measured barrier was found. RPBE has no dispersion term, so can put a state that dispersion binds, as it does a large adsorbed molecule, far too high. The methods' agreement is therefore also counted without it. A search with twice the effort and another seed led DFT to a highest saddle or a product over 0.1 eV lower in 8 of 28 repeated cases (by up to 1.19 eV), and to another sort of outcome in 3. On bare oxides alone, it found a lower one in 4 of 7. "], "members": [{"member": "Al", "note": "F* + Al(CH₃)₃ → CH₃* + AlF(CH₃)₂. Al goes to a bridging F that isn't bonded to that La atom. The Al–F bond is already made at the path's start, and its forming may have a barrier. In r²SCAN+rVV10 this path's own products lie 0.8 eV above the saddle. Once the gas had left, the ligand moved to another atom.", "r²SCAN+rVV10": 0.07, "HSE06-D3(BJ)": 0.04, "rev-vdW-DF2": 0.31, "RPBE": 1.31, "ωB97M-V": 0.1}, {"member": "B", "note": "F* + B(CH₃)₃ → CH₃* + BF(CH₃)₂. B goes to a bridging F of the same La atom. The B–F bond is already made at the path's start, so its saddle is only a later part's, and an earlier one may lie higher. In r²SCAN+rVV10 this path's own products lie 0.2 eV above the saddle. No path was converged up to one of its minima, so a higher saddle may lie there. Its own record lists a doubt.", "r²SCAN+rVV10": 1.25, "HSE06-D3(BJ)": 1.21, "rev-vdW-DF2": 1.38, "RPBE": 2.23, "ωB97M-V": 1.24}, {"member": "Ga", "note": "F* + Ga(CH₃)₃ → CH₃* + GaF(CH₃)₂. Ga goes to a bridging F that isn't bonded to that La atom. The Ga–F bond is already made at the path's start, and its forming may have a barrier. In r²SCAN+rVV10 this path's own products lie 1.0 eV above the saddle. Once the gas had left, the ligand moved to another atom.", "r²SCAN+rVV10": 0.66, "HSE06-D3(BJ)": 0.69, "rev-vdW-DF2": 0.88, "RPBE": 1.86, "ωB97M-V": 0.74}, {"member": "In", "note": "F* + In(CH₃)₃ → CH₃* + InF(CH₃)₂. In goes to a bridging F of the same La atom. The path rises with no saddle."}], "agreement": {"margin": 0.03, "all methods but RPBE": {"on_each_member's_sign": {"agree": 3, "disagree": 0}, "on_each_pair's_order": {"agree": 3, "disagree": 0}}, "all methods": {"on_each_member's_sign": {"agree": 3, "disagree": 0}, "on_each_pair's_order": {"agree": 3, "disagree": 0}}, "HSE06-D3(BJ) against r²SCAN+rVV10": {"on_each_member's_sign": {"agree": 3, "disagree": 0}, "on_each_pair's_order": {"agree": 3, "disagree": 0}, "mean_difference": -0.0133, "mean_absolute_difference_as_percent_of_the_mean_size": 5.1, "mean_absolute_difference_in_changes_between_members_as_percent_of_their_mean_size": 5.9}, "rev-vdW-DF2 against r²SCAN+rVV10": {"on_each_member's_sign": {"agree": 3, "disagree": 0}, "on_each_pair's_order": {"agree": 3, "disagree": 0}, "mean_difference": 0.197, "mean_absolute_difference_as_percent_of_the_mean_size": 29.8, "mean_absolute_difference_in_changes_between_members_as_percent_of_their_mean_size": 9.3}, "ωB97M-V against r²SCAN+rVV10": {"on_each_member's_sign": {"agree": 3, "disagree": 0}, "on_each_pair's_order": {"agree": 3, "disagree": 0}, "mean_difference": 0.0333, "mean_absolute_difference_as_percent_of_the_mean_size": 6.1, "mean_absolute_difference_in_changes_between_members_as_percent_of_their_mean_size": 7.6}, "RPBE against r²SCAN+rVV10": {"on_each_member's_sign": {"agree": 3, "disagree": 0}, "on_each_pair's_order": {"agree": 3, "disagree": 0}, "mean_difference": 1.14, "mean_absolute_difference_as_percent_of_the_mean_size": 172.7, "mean_absolute_difference_in_changes_between_members_as_percent_of_their_mean_size": 22.0}}}, {"quantity": "the adsorption energy, in eV", "methods_and_checks": ["A model of a step in thermal atomic layer etching. Materials and reagents are varied systematically, so this pair needn't be a known or workable etch. A star marks what is bound to the surface. Each gas is the one written molecule, though some would condense or form dimers, as those of Al and Ga do strongly. Plane-wave PAW DFT on slabs in the DFT code, with no zero-point terms. A learned potential proposed the structures, r²SCAN+rVV10 converged them, and any other method is a single point on those. This sort missed our check against the temperatures at which chlorosilanes begin to exchange Cl for F on fluoride powders, which tests only an order. Over 14 cases, the path's highest point over the free reagent in r²SCAN+rVV10 put 16 of 22 like pairs (73%) in the measured order, where the mark was 75% and chance gives 50%. No other reagent or sort of surface was tested. Si(CH₃)₄, which doesn't react, lay above SiCl₄ on 5 of the 5 fluorides that have both values, where the mark was 5 of 6. No single step's measured barrier was found. RPBE has no dispersion term, so can put a state that dispersion binds, as it does a large adsorbed molecule, far too high. The methods' agreement is therefore also counted without it. A search with twice the effort and another seed led DFT to a highest saddle or a product over 0.1 eV lower in 8 of 28 repeated cases (by up to 1.19 eV), and to another sort of outcome in 3. On bare oxides alone, it found a lower one in 4 of 7. "], "members": [{"member": "Al", "note": "F* + Al(CH₃)₃ → CH₃* + AlF(CH₃)₂. The gas is bound as an adduct, by its Al to the surface's F. Once the gas had left, the ligand moved to another atom.", "r²SCAN+rVV10": -1.56, "HSE06-D3(BJ)": -1.6, "rev-vdW-DF2": -1.24, "RPBE": -0.2, "ωB97M-V": -1.55}, {"member": "B", "note": "F* + B(CH₃)₃ → CH₃* + BF(CH₃)₂. The gas is bound as an adduct, by its B to the surface's F. Its own record lists a doubt.", "r²SCAN+rVV10": -0.73, "HSE06-D3(BJ)": -0.76, "rev-vdW-DF2": -0.55, "RPBE": 0.47, "ωB97M-V": -0.77}, {"member": "Ga", "note": "F* + Ga(CH₃)₃ → CH₃* + GaF(CH₃)₂. The gas is bound as an adduct, by its Ga to the surface's F. Once the gas had left, the ligand moved to another atom.", "r²SCAN+rVV10": -1.08, "HSE06-D3(BJ)": -1.1, "rev-vdW-DF2": -0.78, "RPBE": 0.22, "ωB97M-V": -1.07}, {"member": "In", "note": "F* + In(CH₃)₃ → CH₃* + InF(CH₃)₂. The gas is bound as an adduct, by its In to the surface's F. Its own record lists a doubt.", "r²SCAN+rVV10": -1.07, "HSE06-D3(BJ)": -1.13, "rev-vdW-DF2": -0.79, "RPBE": 0.19, "ωB97M-V": -1.07}], "agreement": {"margin": 0.03, "all methods but RPBE": {"on_each_member's_sign": {"agree": 4, "disagree": 0}, "on_each_pair's_order": {"agree": 5, "disagree": 0, "too_close_to_tell": 1}}, "all methods": {"on_each_member's_sign": {"agree": 1, "disagree": 3}, "on_each_pair's_order": {"agree": 5, "disagree": 0, "too_close_to_tell": 1}}, "HSE06-D3(BJ) against r²SCAN+rVV10": {"on_each_member's_sign": {"agree": 4, "disagree": 0}, "on_each_pair's_order": {"agree": 5, "disagree": 0, "too_close_to_tell": 1}, "mean_difference": -0.0375, "mean_absolute_difference_as_percent_of_the_mean_size": 3.4, "mean_absolute_difference_in_changes_between_members_as_percent_of_their_mean_size": 5.2}, "rev-vdW-DF2 against r²SCAN+rVV10": {"on_each_member's_sign": {"agree": 4, "disagree": 0}, "on_each_pair's_order": {"agree": 5, "disagree": 0, "too_close_to_tell": 1}, "mean_difference": 0.27, "mean_absolute_difference_as_percent_of_the_mean_size": 24.3, "mean_absolute_difference_in_changes_between_members_as_percent_of_their_mean_size": 17.6}, "ωB97M-V against r²SCAN+rVV10": {"on_each_member's_sign": {"agree": 4, "disagree": 0}, "on_each_pair's_order": {"agree": 5, "disagree": 0, "too_close_to_tell": 1}, "mean_difference": -0.005, "mean_absolute_difference_as_percent_of_the_mean_size": 1.4, "mean_absolute_difference_in_changes_between_members_as_percent_of_their_mean_size": 6.4}, "RPBE against r²SCAN+rVV10": {"on_each_member's_sign": {"agree": 1, "disagree": 3}, "on_each_pair's_order": {"agree": 5, "disagree": 0, "too_close_to_tell": 1}, "mean_difference": 1.28, "mean_absolute_difference_as_percent_of_the_mean_size": 115.3, "mean_absolute_difference_in_changes_between_members_as_percent_of_their_mean_size": 20.8}}}, {"quantity": "the reaction energy, in eV", "methods_and_checks": ["A model of a step in thermal atomic layer etching. Materials and reagents are varied systematically, so this pair needn't be a known or workable etch. A star marks what is bound to the surface. Each gas is the one written molecule, though some would condense or form dimers, as those of Al and Ga do strongly. Plane-wave PAW DFT on slabs in the DFT code, with no zero-point terms. A learned potential proposed the structures, r²SCAN+rVV10 converged them, and any other method is a single point on those. This sort missed our check against the temperatures at which chlorosilanes begin to exchange Cl for F on fluoride powders, which tests only an order. Over 14 cases, the path's highest point over the free reagent in r²SCAN+rVV10 put 16 of 22 like pairs (73%) in the measured order, where the mark was 75% and chance gives 50%. No other reagent or sort of surface was tested. Si(CH₃)₄, which doesn't react, lay above SiCl₄ on 5 of the 5 fluorides that have both values, where the mark was 5 of 6. No single step's measured barrier was found. RPBE has no dispersion term, so can put a state that dispersion binds, as it does a large adsorbed molecule, far too high. The methods' agreement is therefore also counted without it. A search with twice the effort and another seed led DFT to a highest saddle or a product over 0.1 eV lower in 8 of 28 repeated cases (by up to 1.19 eV), and to another sort of outcome in 3. On bare oxides alone, it found a lower one in 4 of 7. "], "members": [{"member": "Al", "note": "F* + Al(CH₃)₃ → CH₃* + AlF(CH₃)₂. Once the gas had left, the ligand moved to another atom.", "r²SCAN+rVV10": 0.87, "HSE06-D3(BJ)": 0.84, "rev-vdW-DF2": 0.86, "RPBE": 1.03, "ωB97M-V": 0.87}, {"member": "B", "note": "F* + B(CH₃)₃ → CH₃* + BF(CH₃)₂. Its own record lists a doubt.", "r²SCAN+rVV10": 1.41, "HSE06-D3(BJ)": 1.35, "rev-vdW-DF2": 1.39, "RPBE": 1.52, "ωB97M-V": 1.39}, {"member": "Ga", "note": "F* + Ga(CH₃)₃ → CH₃* + GaF(CH₃)₂. Once the gas had left, the ligand moved to another atom.", "r²SCAN+rVV10": 1.63, "HSE06-D3(BJ)": 1.6, "rev-vdW-DF2": 1.6, "RPBE": 1.73, "ωB97M-V": 1.66}, {"member": "In", "note": "F* + In(CH₃)₃ → CH₃* + InF(CH₃)₂. Its own record lists a doubt.", "r²SCAN+rVV10": 1.66, "HSE06-D3(BJ)": 1.66, "rev-vdW-DF2": 1.62, "RPBE": 1.74, "ωB97M-V": 1.73}], "agreement": {"margin": 0.03, "all methods but RPBE": {"on_each_member's_sign": {"agree": 4, "disagree": 0}, "on_each_pair's_order": {"agree": 5, "disagree": 0, "too_close_to_tell": 1}}, "all methods": {"on_each_member's_sign": {"agree": 4, "disagree": 0}, "on_each_pair's_order": {"agree": 5, "disagree": 0, "too_close_to_tell": 1}}, "HSE06-D3(BJ) against r²SCAN+rVV10": {"on_each_member's_sign": {"agree": 4, "disagree": 0}, "on_each_pair's_order": {"agree": 5, "disagree": 0, "too_close_to_tell": 1}, "mean_difference": -0.03, "mean_absolute_difference_as_percent_of_the_mean_size": 2.2, "mean_absolute_difference_in_changes_between_members_as_percent_of_their_mean_size": 6.9}, "rev-vdW-DF2 against r²SCAN+rVV10": {"on_each_member's_sign": {"agree": 4, "disagree": 0}, "on_each_pair's_order": {"agree": 5, "disagree": 0, "too_close_to_tell": 1}, "mean_difference": -0.025, "mean_absolute_difference_as_percent_of_the_mean_size": 1.8, "mean_absolute_difference_in_changes_between_members_as_percent_of_their_mean_size": 3.9}, "ωB97M-V against r²SCAN+rVV10": {"on_each_member's_sign": {"agree": 4, "disagree": 0}, "on_each_pair's_order": {"agree": 5, "disagree": 0, "too_close_to_tell": 1}, "mean_difference": 0.02, "mean_absolute_difference_as_percent_of_the_mean_size": 2.2, "mean_absolute_difference_in_changes_between_members_as_percent_of_their_mean_size": 11.6}, "RPBE against r²SCAN+rVV10": {"on_each_member's_sign": {"agree": 4, "disagree": 0}, "on_each_pair's_order": {"agree": 5, "disagree": 0, "too_close_to_tell": 1}, "mean_difference": 0.113, "mean_absolute_difference_as_percent_of_the_mean_size": 8.1, "mean_absolute_difference_in_changes_between_members_as_percent_of_their_mean_size": 9.7}}}]}